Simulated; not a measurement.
{"formula": "CaLaAg4", "space_group": "Imm2", "property": "plasma frequency and Fermi velocity", "method": {"name": "r²SCAN", "program": "The DFT code and BoltzTraP2 26.3.1", "known_error": "In our tests on 28 metals, its plasma frequencies missed the measured ones by 13% in the median and were mostly too high, most of all in the magnets Fe and FeSn, at 1.7 and 2.6 times the measured."}, "notes": ["BoltzTraP2 interpolated the bands from 698 irreducible k-points. The sums over the Fermi surface are at 300 K, without spin–orbit coupling. The plasma frequency is Drude's, unscreened. All electrons are taken to have one mean free path λ, which isn't calculated. Correlations that make electrons heavier are left out."], "structure": {"cell": {"a": 4.775, "b": 7.388, "c": 8.086}, "sites": [["Ca", "2a", 0, 0, 0], ["La", "2b", 0, 0.5, 0.088], ["Ag", "4d", 0, 0.198, 0.3779], ["Ag", "4d", 0, 0.3007, 0.7067]], "relaxed_in": "r²SCAN", "starting_structure": "a calculated one from the Open Quantum Materials Database"}, "values": {"plasma_frequency_eV": 3.9, "rms_fermi_velocity_1e5_m_per_s": 4.98, "resistivity_times_mean_free_path_1e-16_ohm_m2": 17.3, "lowest_plasma_frequency_eV": 3.35, "highest_plasma_frequency_eV": 4.69, "resistivity_times_mean_free_path_along_best_axis_1e-16_ohm_m2": 12.6, "resistivity_times_mean_free_path_along_worst_axis_1e-16_ohm_m2": 23.4}, "ground_state": {"method": "r²SCAN", "program": "dft", "energy_above_hull_meV_per_atom": 0, "magnetic_order": "none"}, "notes_on_the_results": {"notes": ["The plasma frequency is 4.69 eV along a, 3.53 along b and 3.35 along c, with a root mean square of 3.90. On their own k-mesh, these sums have 0.56 states per eV and atom at the Fermi level.", "The resistivity times λ is 12.6 × 10⁻¹⁶ Ω m² along a, 19.6 along b and 23.4 along c, with a harmonic mean of 17.3."]}, "run_times": {"this_property": ["r²SCAN single point with band energies (6 atoms, 360 k-points, bands at 106 k-points): 23 s on 4 vCPUs (AMD EPYC).", "r²SCAN single point with band energies, 4 runs (6 atoms, 360 k-points): from 14 s (bands at 231 k-points) to 22 s (bands at 320 k-points) on 16 vCPUs (AMD EPYC), summing to 74 s.", "BoltzTraP2, band interpolation and Boltzmann transport, 3 runs (6 atoms, 4 bands): from 3 s (106 irreducible k-points) to 5 s (698 irreducible k-points) on 4 vCPUs (AMD EPYC), summing to 12 s.", "Together these used 22 vCPU-minutes."]}}